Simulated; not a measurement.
{"formula": "InAl2Sb3", "space_group": "Cc", "property": "point defect", "of": {"defect": "Si on Al's site", "site": ["Al", "4a", 0.0006, 0.4171, 1.0001]}, "method": {"name": "HSE06 supercell at one k-point, with the atoms held where r²SCAN+rVV10 left them after a search in PBEsol, and corrected for its size", "program": "VASP 6.6.1, with our DFT code for the band gap and the permittivities, and pydefect 0.10.1 for the correction", "known_error": "Twenty donors' levels were 0.13 eV from measured ones on average, but the eight deeper than 0.1 eV were 0.3 off and the worst 1.2."}, "notes": ["Charges from +1 to −3 were calculated, in a supercell of 48 atoms whose images lie 11.7 Å apart. There, at one mean-value k-point, away from Γ, VASP relaxed 21 defect structures with PBEsol, and then, with r²SCAN+rVV10, the best at each charge that the defect held. A relaxation stops, often at its first step in the second functional, once it is predicted to gain under 4 meV more in the first or 8 meV in the second, and that gain is counted. One that runs out of steps may have up to 50 meV left. The size correction (after Kumagai and Oba) uses a static permittivity of 12.8 to 12.9 by axis. Of two sites it is on the one that is lowest at a charge of +1, by 0.03 eV in PBEsol. Its other charges were started only there, and on another site its levels may differ.", "Only the nearest neighbours are listed, so longer bonds may be left out.", "The remaining notes are on the crystal's structure and ground state.", "The gap in r²SCAN+rVV10 is typically 20 to 30% too narrow, by our tests.", "With spin–orbit coupling a gap in r²SCAN+rVV10 is usually too narrow, so it needn't be nearer the real one than the gap without."], "structure": {"cell": {"a": 7.675, "b": 13.308, "c": 7.675, "beta": 109.31}, "sites": [["In", "4a", 0, 0.0856, 0], ["Al", "4a", 0.0003, 0.253, 0.5006], ["Al", "4a", 0.0006, 0.4171, 1.0001], ["Sb", "4a", 0.1111, 0.4177, 0.3686], ["Sb", "4a", 0.1311, 0.2583, 0.8701], ["Sb", "4a", 0.1344, 0.0909, 0.3869]], "relaxed_in": "r²SCAN+rVV10", "starting_structure": "a calculated one from the Alexandria database"}, "values": {"host_band_gap_eV": 1.62, "stable_charges": [1, -1], "further_charges_may_be_stable": true, "transition_levels": [{"charges": "+1/-1", "above_valence_band_eV": 1.48, "below_conduction_band_eV": 0.13}]}, "ground_state": {"method": "r²SCAN+rVV10", "program": "our DFT code", "energy_above_hull_meV_per_atom": 1, "magnetic_order": "none"}, "notes_on_the_results": {"notes": ["VASP then ran HSE06 on four of the defect's structures and on the perfect cell, with the atoms held. Those are the states that were stable in r²SCAN or might become so, and the hybrid hasn't tested any other charge. The valence-band top is the perfect cell's highest level, moved by r²SCAN's step from its k-point to the true top, and the gap of 1.6 eV is HSE06's by our DFT code. These values leave out spin–orbit coupling, which narrows the ground state's gap by 0.21 eV.", "As the Fermi level rises through the gap, the defect's charge goes from +1 to −1. (+1/−1) lies 1.48 eV above the valence-band top and 0.13 eV below the conduction-band bottom. It takes more than one electron at once, but there the charge 0 lies 0.04 eV higher, so near that a negative U isn't shown.", "Counting from the valence-band top, the study from r²SCAN+rVV10's energies, in the same gap, has (+1/−1) at 1.35 eV.", "At a charge of +1, it has 4 Sb at 2.61 to 2.63 Å, where Al had 4 Sb at 2.67 Å. At a charge of −1, it has 3 Sb at 2.65 Å and 1 Al at 2.86 Å, where Al had 4 Sb at 2.67 Å (of which 1 Sb is now 4.04 Å away), and lies 1.7 Å off the site."]}, "run_times": {"this_property": ["Our DFT code, r²SCAN single point, 2 runs (12 atoms): 11 s (3×3×3 k-mesh) and 29 s (5×5×5 k-mesh) on 4 vCPUs (AMD EPYC).", "Our DFT code, r²SCAN single point with band energies (12 atoms, 3×3×3 k-mesh, bands at 72 k-points): 20 s on 16 vCPUs (AMD EPYC).", "Our DFT code, r²SCAN single point with band energies, 3 runs (12 atoms): from 13 s (3×3×3 k-mesh, bands at 8 k-points) to 20 s (4×4×4 k-mesh, bands at 4 k-points) on 4 vCPUs (AMD EPYC), summing to 53 s.", "Our DFT code, HSE06 single point with band energies (12 atoms, 36 k-points, bands at 2 k-points): 2.5 min on 16 vCPUs (AMD EPYC).", "Our DFT code, r²SCAN DFPT Γ-point phonons, permittivity and Born charges with their ground state (12 atoms, 4×4×4 k-mesh, 6×6×6 k-mesh for the density and further k-points of its own for the field's response): 7.3 min on 16 vCPUs (AMD EPYC).", "pydefect, finite-size charge corrections, 25 runs: 2 to 3 s each on 4 vCPUs (AMD EPYC), summing to 59 s.", "Its runs, timed or not, include those on the perfect crystal, and the semilocal search for the defect's structures."]}}